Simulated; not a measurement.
{"formula": "SrSe", "space_group": "Fm-3m", "property": "the elastic constants, and the bulk, shear and Young's moduli", "method": {"name": "small strains, starting from the crystal as relaxed in SCAN", "program": "VASP 6.6.1", "run_in": "SCAN", "as_run": ["VASP strained the relaxed crystal, in SCAN."], "in_general": "The cell is strained slightly along each independent direction, its atoms are relaxed, and the elastic constants are read from the stresses, in the ground state's own method and magnetic order. The moduli are Hill's means for a dense polycrystal at 0 K. They say how a perfect crystal gives at first, and nothing of when it yields or breaks. Our DFT code, VASP or ABINIT gives the forces and stresses, and our own scripts fit the constants to them. Outside our DFT code they also relax the atoms, and they correct VASP's stress for its cutoff."}, "notes": ["VASP strained the relaxed crystal, in SCAN."], "values": {"bulk_modulus_in_GPa": 48, "shear_modulus_in_GPa": 31, "Young's_modulus_in_GPa": 76}, "structure": {"cell": {"a": 6.242}, "sites": [["Sr", "4a", 0, 0, 0], ["Se", "4b", 0.5, 0.5, 0.5]], "relaxed_in": "SCAN", "starting_structure": "a measured one from the Crystallography Open Database"}, "notes_on_the_results": {"notes": ["Elastic constants in GPa (atoms relaxed under strains of about 1%): C₁₁ = 111, C₁₂ = 16.0, C₄₄ = 23.3.", "A polycrystal, by Hill's mean: bulk modulus 47.5 GPa, shear modulus 31.0 GPa, Young's modulus 76.5 GPa, Poisson's ratio 0.23."]}, "run_times": {"this_calculation": ["The learned potential PET-OMat, finite-difference Hessian to precondition DFT's relaxation, 2 runs (2 atoms): 1 s each on 4 vCPUs (Intel Xeon).", "VASP, SCAN relaxation in a fixed cell for the elastic constants, 2 runs (2 atoms, 7×7×7 k-mesh, 1 step): 50 s to 3.1 min each on 4 vCPUs.", "Together these used 16 vCPU-minutes."]}}